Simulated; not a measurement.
{"material": "amorphous SiO₂/largely crystalline HfO₂ with an oxide layer of 75% Y and 25% B", "family": "dipole layers between amorphous silica and largely crystalline hafnia", "design": {"dopant": "Y", "codopant": "B", "share": 25}, "added_cations_1e14_per_cm2": {"B": 1.81, "Y": 5.44}, "method": "Learned potentials made this structure. NEP89 quenched the two films, and PET-MAD relaxed them, and then, with every mass set to 25 u, melted the middle of the stack at 5000 K, held it at 3200 K for 4.5 ps, cooled it to 1400 K in 9 ps and then to 100 K, and relaxed it. r²SCAN at 500 eV (PAW, Γ point, dipole correction) then relaxed it for up to 12 steps, towards 0.12 eV/Å. Atoms tagged 0 stayed where the potentials put them, and those tagged 2 moved as one body. The undoped stacks' and crystalline oxides' values were calculated beforehand in the DFT code, with the same PAW files. A threshold shift is the vacuum step of a blank, which is the same stack with a layer of HfO₂, less this stack's.", "check_against_measurements": "This method missed its check: for six elements, differences between mean shifts were 0.32 V off, where 0.25 was allowed and predicting no change gives 0.44. That supports a large change's direction, and not its size. The other quantities are unchecked. No measured shift was compared for B. Measured with Y alone, in other stacks: −0.14 V for 0.1 nm of its oxide, and −0.22 V for 0.7 nm (Zheng et al., IEEE Transactions on Electron Devices, 2022).", "limits": "There is no silicon channel, gate metal or fixed charge, and the layer was put at the interface by hand. The potentials have no explicit long-range electrostatics. PET-MAD's energies favour large dipoles more than r²SCAN's do, so it probably exaggerates differences between layers. The slab's free faces can set its gap. The melt's height is fixed by an assumed volume for each oxide, which the added thickness mostly repeats.", "note": "This is one small glass. Its step scatters from glass to glass by 0.6 to 1.2 V, depending on the layer, so only the mean of many is a prediction. A state's shares are as the DFT code divides it among the atoms, and another division would give other shares.", "zero_of_the_shifts": "The blank only adds HfO₂ to HfO₂, which should shift nothing, yet its vacuum step lies 0.26 ± 0.05 V from that of the stack with no layer, for an unknown cause. So the zero of these shifts is unsure by about that much, and those from the blank were mostly more negative than the measured ones.", "threshold_shift_of_all_cells_V": {"mean": -0.289, "standard_error": 0.069, "cells": 127, "mean_from_the_stack_with_no_layer": -0.021}, "r2SCAN": {"vacuum_step_hafnia_less_silica_eV": -1.667, "slab_gap_eV": 3.854, "highest_filled_state_shares": {"O": 0.93, "Si": 0.0, "Hf": 0.03, "B": 0.0, "Y": 0.03}, "lowest_empty_state_shares": {"O": 0.4, "Si": 0.0, "Hf": 0.6, "B": 0.0, "Y": 0.01}, "threshold_shift_V": 0.117, "largest_force_left_eV_per_angstrom": 0.075, "dopants": {"B": {"effective_coordination_number": 2.45, "oxygen_bond_angstrom": 1.315, "share_of_its_oxygens_on_Si": 0.0, "share_of_its_oxygens_on_Hf": 0.6}, "Y": {"effective_coordination_number": 5.27, "oxygen_bond_angstrom": 2.259, "share_of_its_oxygens_on_Si": 0.31, "share_of_its_oxygens_on_Hf": 0.76}}, "Si_O_Si_bridges": 43, "oxygens_on_one_Si": 10, "O_O_bonds": 0}, "structure_from_the_learned_potentials": {"cell_angstrom": [10.5, 10.5, 29.0], "elements": "O O Si O O O O O O O Si O O O Si Si O O Si Si O O Si Si O O Si O Si Si O Si Si Si Si Si O Si Si O Si O Si O O O O O Si O O O O O O Si O O O O O O O Si O O Si O O O O O Hf O O Hf O O O O O Hf Hf Hf O Hf O O O O Hf O O O Hf O O Hf Hf O O O O O O O Hf O O O Hf Hf Hf O O O O O O O O Hf O O O Hf Hf Hf O Hf O Hf O O Hf O O O O Hf Hf Hf O O B O Y Y O O O O O O Y Y Y B O O O O Y O", "tags": "01011101001011010000100101111100011100000000010100001111011111011111100021121221221111222221221111221121121221112112212122112112122221121122122111111111111111111111", "positions_angstrom": [[8.918, 8.432, 8.283], [3.117, 0.256, 12.097], [9.775, 1.052, 7.049], [7.802, 10.034, 10.066], [9.858, 8.373, 10.764], [5.542, 0.642, 10.977], [4.837, 8.443, 7.881], [0.105, 6.733, 12.73], [6.283, 1.078, 8.497], [0.777, 1.049, 6.462], [1.31, 0.493, 17.387], [5.702, 6.305, 5.452], [0.838, 10.404, 13.466], [5.1, 6.726, 9.931], [7.134, 6.383, 6.325], [1.64, 10.09, 12.09], [3.78, 4.45, 5.198], [2.109, 9.531, 5.337], [1.842, 8.138, 6.178], [5.511, 2.351, 7.851], [2.787, 0.216, 18.127], [2.535, 3.349, 7.151], [4.111, 5.93, 5.848], [7.952, 3.803, 10.3], [6.579, 3.515, 7.628], [0.845, 0.058, 10.772], [0.452, 1.325, 9.885], [3.158, 5.612, 11.871], [0.572, 7.496, 11.378], [8.538, 8.589, 9.843], [4.159, 5.885, 7.472], [8.142, 3.76, 7.35], [2.794, 3.078, 8.72], [0.283, 9.826, 14.906], [1.98, 5.108, 10.945], [10.158, 3.397, 12.081], [8.94, 2.442, 6.75], [2.239, 0.499, 6.035], [9.228, 8.556, 6.692], [8.087, 7.658, 5.923], [5.133, 6.892, 8.315], [8.111, 5.044, 6.325], [3.501, 2.99, 5.887], [4.367, 2.756, 8.92], [4.866, 2.257, 6.377], [10.164, 2.252, 10.932], [2.849, 6.98, 5.529], [6.674, 4.773, 10.351], [3.508, 9.333, 8.21], [3.264, 0.193, 7.316], [6.653, 6.576, 7.867], [2.259, 8.384, 7.747], [7.626, 7.351, 10.347], [1.098, 6.368, 10.362], [1.051, 4.157, 11.895], [4.325, 10.09, 11.196], [0.204, 7.961, 6.235], [2.456, 4.37, 9.598], [7.517, 2.24, 10.488], [6.406, 6.385, 12.397], [4.877, 8.82, 11.95], [10.374, 8.3, 14.835], [8.663, 4.085, 8.861], [6.825, 0.837, 10.019], [3.614, 9.749, 9.749], [8.875, 4.316, 11.564], [6.459, 6.316, 10.78], [1.809, 1.921, 9.258], [9.794, 2.854, 13.56], [9.102, 10.183, 6.44], [2.8, 1.732, 5.104], [9.939, 0.973, 8.669], [10.314, 8.01, 23.469], [4.987, 10.216, 19.98], [1.514, 4.684, 15.076], [6.814, 2.762, 23.471], [4.894, 2.165, 16.418], [1.567, 4.056, 23.843], [3.314, 1.287, 22.082], [1.585, 10.115, 15.979], [10.312, 9.262, 21.885], [3.314, 2.761, 23.469], [3.248, 3.927, 19.804], [10.253, 9.012, 19.793], [8.423, 8.019, 20.229], [8.297, 6.512, 18.923], [8.564, 1.617, 23.896], [3.314, 6.538, 22.084], [6.815, 6.537, 22.083], [8.562, 9.306, 23.843], [8.564, 5.425, 22.371], [8.691, 0.021, 20.244], [10.315, 6.54, 22.08], [1.563, 1.615, 23.894], [8.883, 1.056, 17.601], [1.546, 5.21, 20.266], [1.622, 7.086, 16.645], [0.024, 3.659, 19.726], [3.314, 8.011, 23.471], [5.063, 1.615, 23.895], [1.449, 10.358, 20.349], [1.712, 2.676, 19.68], [10.313, 1.288, 22.083], [3.244, 5.132, 18.17], [8.652, 5.07, 20.222], [5.064, 6.865, 23.895], [6.553, 8.685, 16.579], [6.813, 9.261, 21.887], [10.313, 4.012, 21.889], [6.826, 5.172, 18.183], [7.055, 9.536, 19.678], [4.878, 1.032, 18.151], [6.815, 8.01, 23.47], [1.483, 7.905, 19.873], [4.754, 2.667, 19.326], [5.06, 4.056, 23.844], [8.56, 4.057, 23.845], [7.974, 9.576, 17.757], [6.814, 1.288, 22.084], [4.971, 5.294, 20.208], [8.566, 6.865, 23.896], [5.064, 0.175, 22.37], [6.509, 7.734, 18.627], [10.025, 7.337, 18.426], [3.314, 4.011, 21.886], [1.414, 6.37, 18.456], [5.003, 6.223, 18.292], [1.562, 0.175, 22.368], [0.117, 4.773, 18.054], [5.064, 5.425, 22.371], [5.063, 9.305, 23.844], [8.562, 0.176, 22.37], [6.813, 4.01, 21.888], [8.137, 9.697, 13.221], [3.018, 9.276, 19.823], [1.562, 9.306, 23.842], [1.791, 8.481, 11.844], [8.986, 2.546, 19.067], [3.314, 9.26, 21.886], [10.314, 2.761, 23.471], [1.046, 6.516, 14.713], [1.563, 5.426, 22.371], [1.562, 6.865, 23.896], [9.51, 5.691, 14.995], [7.408, 9.329, 14.259], [8.402, 2.349, 16.219], [3.275, 8.437, 16.319], [8.219, 1.349, 14.192], [2.848, 7.553, 14.4], [7.247, 8.009, 14.743], [6.82, 10.225, 15.146], [9.613, 0.246, 15.524], [0.606, 1.91, 17.124], [3.6, 7.778, 18.556], [6.934, 3.45, 19.599], [4.258, 7.051, 12.847], [10.293, 3.766, 15.824], [5.547, 2.306, 15.331], [0.076, 10.221, 18.15], [5.014, 9.817, 17.034], [5.163, 7.148, 16.43], [6.187, 2.453, 14.272], [8.535, 6.777, 13.465], [6.824, 1.148, 18.554]]}, "structure_after_r2SCAN": {"cell_angstrom": [10.5, 10.5, 29.0], "elements": "O O Si O O O O O O O Si O O O Si Si O O Si Si O O Si Si O O Si O Si Si O Si Si Si Si Si O Si Si O Si O Si O O O O O Si O O O O O O Si O O O O O O O Si O O Si O O O O O Hf O O Hf O O O O O Hf Hf Hf O Hf O O O O Hf O O O Hf O O Hf Hf O O O O O O O Hf O O O Hf Hf Hf O O O O O O O O Hf O O O Hf Hf Hf O Hf O Hf O O Hf O O O O Hf Hf Hf O O B O Y Y O O O O O O Y Y Y B O O O O Y O", "tags": "01011101001011010000100101111100011100000000010100001111011111011111100021121221221111222221221111221121121221112112212122112112122221121122122111111111111111111111", "positions_angstrom": [[8.918, 8.432, 8.283], [3.035, 0.268, 12.078], [9.775, 1.052, 7.049], [7.745, 10.02, 10.028], [9.793, 8.389, 10.746], [5.492, 0.603, 10.984], [4.837, 8.443, 7.881], [-0.035, 6.716, 12.613], [6.283, 1.078, 8.497], [0.777, 1.049, 6.462], [0.862, 0.704, 17.144], [5.702, 6.305, 5.452], [0.618, 10.58, 13.264], [5.063, 6.731, 9.92], [7.134, 6.383, 6.325], [1.544, 10.13, 12.01], [3.78, 4.45, 5.198], [2.109, 9.531, 5.337], [1.842, 8.138, 6.178], [5.511, 2.351, 7.851], [2.349, 0.435, 17.862], [2.535, 3.349, 7.151], [4.111, 5.93, 5.848], [7.909, 3.8, 10.273], [6.579, 3.515, 7.628], [0.84, 0.021, 10.628], [0.454, 1.35, 9.855], [3.179, 5.68, 11.904], [0.522, 7.509, 11.322], [8.481, 8.586, 9.821], [4.159, 5.885, 7.472], [8.142, 3.76, 7.35], [2.794, 3.078, 8.72], [-0.102, 10.037, 14.636], [2.019, 5.156, 10.952], [10.148, 3.468, 12.028], [8.94, 2.442, 6.75], [2.239, 0.499, 6.035], [9.228, 8.556, 6.692], [8.087, 7.658, 5.923], [5.133, 6.892, 8.315], [8.111, 5.044, 6.325], [3.501, 2.99, 5.887], [4.367, 2.756, 8.92], [4.866, 2.257, 6.377], [10.213, 2.271, 10.937], [2.849, 6.98, 5.529], [6.624, 4.758, 10.32], [3.508, 9.333, 8.21], [3.264, 0.193, 7.316], [6.653, 6.576, 7.867], [2.259, 8.384, 7.747], [7.577, 7.353, 10.387], [1.142, 6.409, 10.33], [1.046, 4.23, 11.893], [4.262, 10.06, 11.227], [0.204, 7.961, 6.235], [2.487, 4.364, 9.63], [7.482, 2.228, 10.533], [6.336, 6.356, 12.382], [4.766, 8.813, 12.063], [9.986, 8.507, 14.484], [8.663, 4.085, 8.861], [6.776, 0.823, 10.03], [3.604, 9.707, 9.763], [8.862, 4.341, 11.478], [6.391, 6.294, 10.772], [1.812, 1.926, 9.233], [9.682, 2.968, 13.496], [9.102, 10.183, 6.44], [2.8, 1.732, 5.104], [9.939, 0.973, 8.669], [9.844, 8.22, 23.19], [4.537, 10.461, 19.713], [1.226, 4.899, 15.064], [6.344, 2.972, 23.193], [4.502, 2.378, 16.107], [1.097, 4.266, 23.565], [2.844, 1.497, 21.803], [1.147, 10.31, 15.759], [9.842, 9.472, 21.607], [2.844, 2.971, 23.191], [2.797, 4.179, 19.516], [9.794, 9.228, 19.52], [7.957, 8.225, 19.957], [7.839, 6.729, 18.648], [8.094, 1.827, 23.617], [2.844, 6.748, 21.805], [6.345, 6.747, 21.805], [8.092, 9.516, 23.565], [8.094, 5.635, 22.092], [8.224, 0.225, 19.968], [9.845, 6.75, 21.801], [1.093, 1.825, 23.615], [8.432, 1.28, 17.333], [1.077, 5.44, 19.998], [1.18, 7.454, 16.468], [-0.439, 3.873, 19.472], [2.844, 8.221, 23.192], [4.593, 1.825, 23.616], [0.983, 10.574, 20.073], [1.265, 2.926, 19.394], [9.843, 1.498, 21.804], [2.775, 5.405, 17.898], [8.177, 5.286, 19.954], [4.594, 7.075, 23.617], [6.15, 8.937, 16.268], [6.343, 9.471, 21.608], [9.843, 4.222, 21.61], [6.367, 5.39, 17.902], [6.585, 9.746, 19.399], [4.444, 1.275, 17.857], [6.345, 8.22, 23.192], [1.046, 8.135, 19.562], [4.292, 2.924, 19.006], [4.59, 4.266, 23.566], [8.09, 4.267, 23.567], [7.531, 9.809, 17.481], [6.344, 1.498, 21.805], [4.513, 5.53, 19.924], [8.096, 7.075, 23.617], [4.594, 0.385, 22.092], [6.072, 7.961, 18.33], [9.557, 7.567, 18.16], [2.844, 4.221, 21.607], [0.925, 6.581, 18.192], [4.559, 6.469, 17.992], [1.092, 0.385, 22.09], [-0.377, 5.003, 17.811], [4.594, 5.635, 22.093], [4.593, 9.515, 23.565], [8.092, 0.386, 22.092], [6.343, 4.22, 21.609], [7.772, 10.02, 12.957], [2.575, 9.513, 19.551], [1.092, 9.516, 23.563], [1.676, 8.52, 11.85], [8.536, 2.763, 18.802], [2.844, 9.47, 21.608], [9.844, 2.971, 23.193], [0.762, 6.689, 14.589], [1.093, 5.636, 22.093], [1.092, 7.075, 23.617], [9.21, 5.92, 14.851], [7.004, 9.623, 13.958], [7.978, 2.569, 15.955], [2.871, 8.737, 16.098], [7.865, 1.626, 13.902], [2.557, 7.681, 14.277], [6.854, 8.29, 14.424], [6.413, 10.502, 14.86], [9.215, 0.452, 15.23], [0.175, 2.125, 16.888], [3.258, 8.055, 18.307], [6.472, 3.682, 19.319], [4.246, 7.042, 13.05], [9.933, 3.96, 15.619], [5.175, 2.539, 15.036], [-0.382, 10.439, 17.891], [4.626, 10.065, 16.757], [4.767, 7.375, 16.107], [5.833, 2.727, 13.994], [8.37, 7.1, 13.311], [6.372, 1.375, 18.288]]}, "run_times": ["melt and quench of 2 cells with the learned potential PET-MAD, 64 runs (164 atoms): 1,966 to 5,581 s each on 4 vCPUs (AMD EPYC, Intel Xeon).", "r²SCAN relaxation, 127 runs (164 atoms): 121 to 955 s each on 16 vCPUs (AMD EPYC, Intel Xeon).", "HSE06 single point, 4 runs (164 atoms): 541 to 671 s each on 16 vCPUs (AMD EPYC)."]}